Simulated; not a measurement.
{"formula": "ZrIr4Ga3", "space_group": "P4/mmm", "property": "orbital make-up of the electronic states", "method": {"name": "r²SCAN, with Löwdin's projections of the states", "program": "our DFT code", "known_error": "In our tests on 61 crystals, our DFT code and VASP agreed within 0.05 eV on a centre and 1 point on a share nine times in ten, but another choice of orbitals often changes a share by 10 to 60% of itself, and typically moves a centre by 0.1 eV, or by 0.3 for an early metal's d and 0.7 for a metal's p."}, "notes": ["Our DFT code projects the states on free atoms' orbitals, made orthogonal by Löwdin's method, and our own script averages over energy, so counts and shares are approximate.", "A shell's centre is the mean energy of the middle 80% of its filled states, over all its element's atoms, and its marks are the means around their 10% and 90% points. Its count includes its share of the bonds, so a formally empty shell has one too.", "Energies are from the Fermi level, and states are counted down to −12 eV, or −17 for Zr 4d, Ga 4s and Ga 4p. A shell may have gaps between its marks, so its centre is a mean and needn't be a level. Weight in a distant band can pull a mark far out, and the centre too.", "Densities of states are of both spins, and are converged to about 5%, except beside narrow peaks and in dips. Those at the Fermi level are averaged over about 0.1 eV, so beside a steep edge they take in its tail.", "The rest of the states lies in shells that aren't named, such as most elements' outer s, or in no orbital, as between the atoms. Most metals' empty p shells aren't projected on, so their neighbours' counts and shares take in part of that weight.", "These states are calculated without spin–orbit coupling, which would split Ir 5d."], "values": {"filled_shells": {"Zr 4d": {"electrons_per_atom": 2.9, "centre_eV": -3.77, "lower_mark_eV": -6.8, "upper_mark_eV": -1.4}, "Ir 5d": {"electrons_per_atom": 8.1, "centre_eV": -3.25, "lower_mark_eV": -5.8, "upper_mark_eV": -1.3}, "Ga 4s": {"electrons_per_atom": 1.0, "centre_eV": -8.21, "lower_mark_eV": -10.7, "upper_mark_eV": -3.9}, "Ga 4p": {"electrons_per_atom": 2.2, "centre_eV": -4.83, "lower_mark_eV": -8.8, "upper_mark_eV": -1.7}}, "states_at_the_fermi_level_per_eV_per_atom": 0.29, "mean_states_per_eV_per_atom_in_ranges_from_the_fermi_level": {"−1.5 to 0 eV": 0.44, "−0.3 to 0 eV": 0.29, "0 to 0.3 eV": 0.31, "0 to 1.5 eV": 0.44}, "shares_at_the_fermi_level_percent": {"Ir 5d": 50, "Ga 4p": 17, "Zr 4d": 13, "Ga 4s": 6, "the rest": 13}, "states_at_the_fermi_level_per_eV_per_atom_of_its_element": {"Zr 4d": 0.31, "Ir 5d": 0.3, "Ga 4s": 0.046, "Ga 4p": 0.14}}, "structure": {"cell": {"a": 4.161, "c": 6.848}, "sites": [["Zr", "1a", 0, 0, 0], ["Ir", "4i", 0, 0.5, 0.2685], ["Ga", "1b", 0, 0, 0.5], ["Ga", "1c", 0.5, 0.5, 0], ["Ga", "1d", 0.5, 0.5, 0.5]], "relaxed_in": "r²SCAN", "starting_structure": "a calculated one from the Alexandria database"}, "ground_state": {"method": "r²SCAN", "program": "our DFT code", "energy_above_hull_meV_per_atom": 43, "magnetic_order": "none"}, "notes_on_the_results": {"notes": ["Within 1.5 eV of the Fermi level the density of states, per eV and atom and averaged over about 0.1 eV, is highest (0.95) at the lower end of that range. Within 1.5 eV of the Fermi level it is lowest (0.20) at −0.65 eV."]}, "run_times": {"this_property": ["Our DFT code, r²SCAN single point with density of states (8 atoms, 405 k-points, 2,560-point k-mesh for the density of states): 15 s on 16 vCPUs (AMD EPYC)."]}}